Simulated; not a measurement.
{"formula": "Ni3P", "space_group": "Pnma", "property": "orbital make-up of the electronic states", "method": {"name": "r²SCAN, with Löwdin's projections of the states", "program": "our DFT code", "known_error": "In our tests on 61 crystals, our DFT code and VASP agreed within 0.05 eV on a centre and 1 point on a share nine times in ten, but another choice of orbitals often changes a share by 10 to 60% of itself, and typically moves a centre by 0.1 eV, or by 0.3 for an early metal's d and 0.7 for a metal's p."}, "notes": ["Our DFT code projects the states on free atoms' orbitals, made orthogonal by Löwdin's method, and our own script averages over energy, so counts and shares are approximate.", "A shell's centre is the mean energy of the middle 80% of its filled states, over all its element's atoms, and its marks are the means around their 10% and 90% points. Its count includes its share of the bonds, so a formally empty shell has one too.", "Energies are from the Fermi level, and states are counted down to −12 eV, or −17 for P 3p. A shell may have gaps between its marks, so its centre is a mean and needn't be a level. Weight in a distant band can pull a mark far out, and the centre too.", "Densities of states are of both spins, and are converged to about 5%, except beside narrow peaks and in dips. Those at the Fermi level are averaged over about 0.1 eV, so beside a steep edge they take in its tail.", "The rest of the states lies in shells that aren't named, such as most elements' outer s, or in no orbital, as between the atoms. Most metals' empty p shells aren't projected on, so their neighbours' counts and shares take in part of that weight."], "caution": "The crystal's structure or ground state is in some doubt; see the notes after the results.", "values": {"filled_shells": {"Ni 3d": {"electrons_per_atom": 8.9, "centre_eV": -2.17, "lower_mark_eV": -4.3, "upper_mark_eV": -0.7}, "P 3p": {"electrons_per_atom": 3.8, "centre_eV": -6.18, "lower_mark_eV": -8.0, "upper_mark_eV": -3.0}}, "states_at_the_fermi_level_per_eV_per_atom": 0.56, "mean_states_per_eV_per_atom_in_ranges_from_the_fermi_level": {"−1.5 to 0 eV": 1.58, "−0.3 to 0 eV": 0.61, "0 to 0.3 eV": 0.49, "0 to 1.5 eV": 0.41}, "shares_at_the_fermi_level_percent": {"Ni 3d": 76, "P 3p": 14, "the rest": 10}, "states_at_the_fermi_level_per_eV_per_atom_of_its_element": {"Ni 3d": 0.57, "P 3p": 0.31}}, "structure": {"cell": {"a": 6.137, "b": 6.606, "c": 4.28}, "sites": [["Ni", "4c", 0.0284, 0.25, 0.0947], ["Ni", "8d", 0.1737, 0.0598, 0.6172], ["P", "4c", 0.3789, 0.25, 0.9282]], "relaxed_in": "r²SCAN", "starting_structure": "a calculated one from the Alexandria database"}, "ground_state": {"method": "r²SCAN", "program": "our DFT code", "energy_above_hull_meV_per_atom": 20, "magnetic_order": "none"}, "notes_on_the_results": {"notes": ["Within 1.5 eV of the Fermi level the density of states, per eV and atom and averaged over about 0.1 eV, is highest (2.98) at the lower end of that range. Within 1.5 eV of the Fermi level it is lowest (0.33) at +1.05 eV.", "The remaining notes are on the crystal's structure and ground state.", "The crystal lies 20 meV per atom above another structure of this formula, a measured one (COD 9011823) in space group I-4."]}, "run_times": {"this_property": ["Our DFT code, r²SCAN single point with density of states (16 atoms, 288 k-points, 1,650-point k-mesh for the density of states): 46 s on 16 vCPUs (AMD EPYC)."]}}